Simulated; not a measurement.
{"title": "In dissolved in Ta₂C", "series": ["Guests in Ta₂C, between the sites", "Guests in Ta₂C, on the C site", "Guests in Ta₂C, on the Ta site", "In in conducting carbides, between the sites", "In in conducting carbides, on a metal's site", "In in conducting carbides, on a non-metal's site"], "method": "Plane-wave PAW DFT in our DFT code, in a neutral periodic cell of the ideal crystal, of fixed size, at 0 K, with no zero-point energy or spin–orbit coupling. The learned potentials PET-MAD-S 1.6 and PET-OMat-S 1.0 proposed starting structures, and give none of the values. r²SCAN relaxed them with quicker settings: a 2×2×2 k-mesh, a smearing of 0.2 eV, coarser grids, larger cores for a host's late metals, and plane waves that fade out around 390 eV. r²SCAN's energies are single points at those structures, on a 6×6×6 mesh (interpolated from a coarser one) with that cutoff at 390 eV and a search for lower electronic and magnetic states, and are extrapolated from a smearing of 0.1 eV to none. PBEsol, RPBE and optB86b-vdW gave single points on the coarse mesh, with spin only where r²SCAN has moments and with those structures stretched to each one's own lattice, and take r²SCAN's correction for the mesh. Tantalum has 13 valence electrons.", "definitions": "A solution energy is that of putting one guest atom in the crystal, and is positive where that costs energy. The guest comes from body-centred tetragonal In. A removed host atom goes to a reservoir at either of two limits. Each is where the host meets that pure element (body-centred cubic Ta; diamond) or, if that comes first, where the other element's vacancies cost nothing. Each method has its own limits, which are named as in r²SCAN. These are outer bounds, which ignore antisites, the host's other compounds and any that the guest would form. A relaxation volume is by how much the defect would swell the crystal at a fixed shape (which the bulk modulus also assumes), from the cell's pressure. The strain energy is roughly what that swelling would take off the solution energy, and hasn't been taken off. A route's highest saddle includes the making of any vacancy, and so is its activation energy in equilibrium, along its easiest direction. Routes and sites that aren't listed aren't compared, and may be lower.", "known_errors": "These solution energies haven't been checked against measurements. Interstitials' barriers in compounds haven't been checked against measurements. In compounds, activation energies were on average 51% off the measured ones, and 9 of 10 were too high. That misses our mark for the values. In tests, a final mesh 1.6 times as dense moved 9 solution energies by 0.03 eV on average (0.9% of their size, and 0.06 eV at most). Cells of twice the size moved 15 solution energies by 0.05 eV on average (1.4% of their size, and 0.19 eV at most). VASP in our DFT code's place moved 9 solution energies by 0.01 eV on average (0.3% of their size, and 0.03 eV at most).", "doubts": ["Some of these results are doubtful; see the notes after them."], "host": {"name": "Ta₂C", "structure": "anti-CdI₂ type", "space_group": "P-3m1 (164)", "r²SCAN lattice constants, Å": [3.11, 3.11, 4.942], "r²SCAN bulk modulus, GPa": 270, "supercell": "108 sites, at least 11.85 Å from their images", "formation energy, eV per atom": {"r²SCAN": -0.73, "PBEsol": -0.67, "RPBE": -0.66, "optB86b-vdW": -0.66}, "r²SCAN mean Bader charges, e": {"Ta": 1.0, "C": -2.01}, "r²SCAN chemical potentials, in eV from the pure elements'": {"Ta-rich": {"Ta": 0.0, "C": -2.19}, "C-rich": {"Ta": -1.1, "C": 0.0}}}, "sites": {"on the Ta site": {"solution energy, eV": {"against pure Ta": {"r²SCAN": 3.26, "PBEsol": 3.33, "RPBE": 3.42, "optB86b-vdW": 3.33}, "Ta-rich": {"r²SCAN": 3.26, "PBEsol": 3.33, "RPBE": 3.42, "optB86b-vdW": 3.33}, "C-rich": {"r²SCAN": 2.16, "PBEsol": 2.33, "RPBE": 2.43, "optB86b-vdW": 2.34}}, "agreement": "r²SCAN, PBEsol, RPBE and optB86b-vdW put its value against pure Ta from 3.26 to 3.42 eV, a spread of 5% of r²SCAN's value.", "in r²SCAN": {"guest's nearest atoms' distances, Å": {"C": [2.46, 2.46, 2.46], "Ta": [2.86, 2.86, 2.86, 3.1, 3.1, 3.1, 3.1, 3.1, 3.1]}, "guest's Bader charge, e": 0.25, "guest's Bader volume, Å³": 16.7, "guest's moment, μB": 0.0, "relaxation volume, Å³": 3.2, "those distances in the perfect crystal, Å": {"C": [2.19, 2.19, 2.19]}, "guest's distance from the site, Å": 0.29, "largest move of a host atom, Å": 0.1, "strain energy of the fixed cell, eV": 0.01, "atoms around the guest (x y z from it, Å)": "C 0.00 1.86 1.61; C 1.61 -0.93 1.61; C -1.61 -0.93 1.61; Ta -1.59 0.92 -2.20; Ta 1.59 0.92 -2.20; Ta 0.00 -1.84 -2.20; Ta 1.53 2.67 0.31; Ta -1.53 2.67 0.31; Ta -3.08 -0.01 0.31; Ta 3.08 -0.01 0.31; Ta -1.55 -2.66 0.31; Ta 1.55 -2.66 0.31; Ta 1.53 0.88 2.80; Ta -1.53 0.88 2.80; Ta 0.00 -1.77 2.80"}}, "on the C site": {"solution energy, eV": {"against pure C": {"r²SCAN": 9.97, "PBEsol": 9.5, "RPBE": 9.69, "optB86b-vdW": 9.47}, "Ta-rich": {"r²SCAN": 7.77, "PBEsol": 7.5, "RPBE": 7.7, "optB86b-vdW": 7.48}, "C-rich": {"r²SCAN": 9.97, "PBEsol": 9.5, "RPBE": 9.69, "optB86b-vdW": 9.47}}, "agreement": "r²SCAN, PBEsol, RPBE and optB86b-vdW put its value against pure C from 9.47 to 9.97 eV, a spread of 5% of r²SCAN's value.", "in r²SCAN": {"guest's nearest atoms' distances, Å": {"Ta": [2.51, 2.51, 2.51, 2.51, 2.51, 2.51], "C": [3.14, 3.14, 3.14, 3.14, 3.14, 3.14]}, "guest's Bader charge, e": -0.64, "guest's Bader volume, Å³": 17.4, "guest's moment, μB": 0.0, "relaxation volume, Å³": 19.5, "those distances in the perfect crystal, Å": {"Ta": [2.19, 2.19, 2.19, 2.19, 2.19, 2.19]}, "guest's distance from the site, Å": 0.0, "largest move of a host atom, Å": 0.32, "strain energy of the fixed cell, eV": 0.22, "atoms around the guest (x y z from it, Å)": "Ta -1.79 -1.03 1.43; Ta 0.00 -2.06 -1.43; Ta 0.00 2.06 1.43; Ta 1.78 -1.03 1.43; Ta -1.78 1.03 -1.43; Ta 1.79 1.03 -1.43; C -1.57 -2.72 0.00; C -3.14 0.00 0.00; C 1.57 -2.72 0.00; C 3.14 0.00 0.00; C -1.57 2.72 0.00; C 1.57 2.72 0.00"}}, "added, as an interstitial": {"solution energy, eV": {"r²SCAN": 9.07, "PBEsol": 8.32, "RPBE": 8.79, "optB86b-vdW": 8.37}, "agreement": "r²SCAN, PBEsol, RPBE and optB86b-vdW put it from 8.32 to 9.07 eV, a spread of 8% of r²SCAN's value.", "in r²SCAN": {"form": "The guest is on a site of C, 0.28 Å from its centre. An atom of C (2.6 Å from the guest) lies off the sites, 2.2 Å from an atom of Ta.", "guest's nearest atoms' distances, Å": {"Ta": [2.47, 2.47, 2.47, 2.57, 2.57, 2.57], "C": [2.65, 3.17, 3.17, 3.17, 3.17, 3.17, 3.17]}, "guest's Bader charge, e": -0.44, "guest's Bader volume, Å³": 16.6, "guest's moment, μB": 0.0, "relaxation volume, Å³": 21.8, "atoms around the guest (x y z from it, Å)": "Ta 1.88 -1.09 1.17; Ta -1.88 -1.09 1.17; Ta 0.00 2.17 1.17; Ta 1.70 0.98 -1.65; Ta -1.70 0.98 -1.65; Ta 0.00 -1.96 -1.65; C 0.00 0.00 -2.65; C 1.58 2.73 -0.27; C 3.15 0.00 -0.27; C -1.58 2.73 -0.27; C 1.57 -2.73 -0.27; C -3.16 0.00 -0.27; C -1.57 -2.73 -0.27", "strain energy of the fixed cell, eV": 0.27}}}, "compared": {"Ta-rich": {"lowest of these sites": {"r²SCAN": "Ta site", "PBEsol": "Ta site", "RPBE": "Ta site", "optB86b-vdW": "Ta site"}, "each route's highest saddle over the guest on its lowest site, eV": {"as an interstitial": {"r²SCAN": 9.09, "PBEsol": 8.33, "RPBE": 8.46, "optB86b-vdW": 8.3}, "by Ta vacancies": {"r²SCAN": 8.2, "PBEsol": 7.93, "RPBE": 7.57, "optB86b-vdW": 7.82}}, "lowest of these routes": {"r²SCAN": "by Ta vacancies", "PBEsol": "by Ta vacancies", "RPBE": "by Ta vacancies", "optB86b-vdW": "by Ta vacancies"}}, "C-rich": {"lowest of these sites": {"r²SCAN": "Ta site", "PBEsol": "Ta site", "RPBE": "Ta site", "optB86b-vdW": "Ta site"}, "each route's highest saddle over the guest on its lowest site, eV": {"as an interstitial": {"r²SCAN": 10.19, "PBEsol": 9.33, "RPBE": 9.45, "optB86b-vdW": 9.3}, "by Ta vacancies": {"r²SCAN": 7.11, "PBEsol": 6.93, "RPBE": 6.58, "optB86b-vdW": 6.83}}, "lowest of these routes": {"r²SCAN": "by Ta vacancies", "PBEsol": "by Ta vacancies", "RPBE": "by Ta vacancies", "optB86b-vdW": "by Ta vacancies"}}}, "notes_on_the_results": {"doubts": ["The route by Ta vacancies has doubts, which its own record lists."]}, "run_times": ["r²SCAN relaxation of the perfect supercell, in our DFT code (108 atoms): 64 s on 16 vCPUs (AMD EPYC).", "r²SCAN single points at the full cutoff, on the fine mesh with a search for lower electronic states, and on the coarse mesh, in our DFT code (108 atoms): 641 s on 16 vCPUs (AMD EPYC).", "single points in PBEsol, RPBE, optB86b-vdW, in our DFT code (108 atoms): 114 s on 8 vCPUs (AMD EPYC).", "relaxations of a reference crystal or molecule in each functional, in our DFT code, 8 runs (1 to 8 atoms): 4 to 25 s each on 8 vCPUs (AMD EPYC).", "a search for single sites' forms with the learned potential PET-OMat-S 1.0, which only proposes structures, 2 runs (108 atoms): 86 to 147 s each on 4 vCPUs (AMD EPYC).", "r²SCAN relaxations of one site, in our DFT code, 2 runs (108 atoms): 80 to 406 s each on 8 vCPUs (AMD EPYC 9755, Intel Xeon Platinum 8488C).", "r²SCAN single points at the full cutoff, on the fine mesh with a search for lower electronic states, and on the coarse mesh, in our DFT code, 9 runs (108 to 109 atoms): 28 to 39 s each on one H100.", "single points in PBEsol, RPBE, optB86b-vdW, in our DFT code, 3 runs (108 to 109 atoms): 9 to 47 s each on one H100.", "a search for forms and paths with the learned potential PET-OMat-S 1.0, which only proposes structures, 2 runs (109 atoms): 1,463 to 2,182 s each on 8 vCPUs (AMD EPYC).", "a stretch of the search for the lowest path, which is many r²SCAN relaxations and elastic bands, in our DFT code (109 atoms): 464 s on one H100."]}